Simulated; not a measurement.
{"material": "YZn on diamond(001)", "family": "contacts to diamond", "design": {"semiconductor": "diamond", "face": "(001)", "contact": "YZn", "termination": null}, "name": "YZn on diamond(001)", "semiconductor": "diamond", "semiconductor_face": "(001)", "contact": "YZn", "contact_structure": "relaxed from COD 1541248", "contact_space_group": "Pm-3m", "spin": "none, so any magnetic order is left out", "terminating_element": null, "segregated_element": null, "method": "Periodic cells of alternating semiconductor and contact, each with two interfaces and its own orientation of the contact, which takes the strain. The learned potential PET-MAD chose each cell's endings and arrangement. Our DFT code then relaxed all but the semiconductor's middle in r²SCAN (PAW, 480 eV). A barrier joins r²SCAN's Fermi level to the bulk's HSE06 band edges through the electrostatic potential in that middle, with spin–orbit coupling in the valence edge. It and the interface energy are means of the cell's two interfaces. The interface energy is against the bulk semiconductor and the strained contact, whose strain energy is the learned potential's, at the chemical potentials given, which are in the middle of any range that is left free, and against the pure element for any added atoms. That with no reservoir has each cell at the potentials that favour it least, of those that the two crystals allow. A relaxation has settled once its forces are under 0.12 eV/Å and the next step promises under 0.03 eV, or once they are under 0.35 eV/Å and two steps have gained under 0.03 eV.", "check_against_measurements": {"summary": "This method failed its comparison with measurements on such contacts. Against published hole barriers of 38 contacts on bare or terminated diamond, it was 0.62 eV off (root mean square), and 0.31 eV too high on average. The difference between two contacts or terminations was 0.66 eV off, which ties with the 0.67 eV of predicting none. Compounds and interface energies are unchecked. That comparison came before terminated faces were made to keep their order, and a rerun of most of those cases was no better. The calculated gap is 5.30 eV, against a measured 5.47 (as quoted by Baumann and Nemanich, Journal of Applied Physics 83, 2072, 1998). So these values are this method's, and aren't known to be a real contact's.", "properties": {}}, "notes": ["with one cell, the barrier is that of the arrangement found, and another search could give a different one", "every interface is clean and at 0 K; the search lets the outer 3 to 4 Å of each crystal mix, which for a reactive metal can take up most or all of the contact, as that may be only 11 Å thick", "the search is short and can miss the lowest arrangement, and the barriers have no image lowering or band bending", "the k-mesh is shifted to leave out the zone's centre, so states at a band's very edge aren't sampled; a negative barrier means that the Fermi level lies in the band, and its size is rough", "VASP supplied the band edges' small steps from the k-mesh to the true extrema, and the spin–orbit shift"], "caution": "Some of these results are doubtful; see the notes after them.", "electron_barrier_eV": 4.71, "hole_barrier_eV": 0.58, "hse06_band_gap_eV": 5.3, "interface_energy_J_per_m2": 1.97, "interface_energy_with_no_reservoir_J_per_m2": 2.22, "values_are": "means over the cells", "cells_without_a_result": 0, "barrier_standard_error_eV": 0.14, "barrier_standard_error_is": "from the 0.14 eV by which such a contact's cells usually scatter", "chemical_potentials_against_the_elements_eV": {"C": 0.0, "Y": -0.41, "Zn": -0.41}, "cells": [{"contact_face": "(100)", "contact_strains_percent": [-0.1, -0.1], "area_angstrom2": 25.4, "formula": "C84Y10Zn8", "electron_barrier_eV": 4.71, "hole_barrier_eV": 0.58, "interface_energy_J_per_m2": 1.97, "k_mesh": [6, 6, 1], "largest_force_eV_per_angstrom": 0.306, "relaxation_settled": true, "thickest_mixed_layer_angstrom": 0.0, "contact_atoms": 18, "contact_atoms_over_3.6_angstrom_from_the_semiconductors": 14, "structure_from_the_learned_potential": {"lattice_angstrom": [[5.035, 0.0, 0.0], [0.0, 5.035, 0.0], [2.517, -2.512, 35.659]], "species": ["Zn", "Zn", "Y", "Y", "C", "C", "C", "C", "C", "C", "C", "C", "C", "C", "C", "C", "C", "C", "C", "C", "C", "C", "C", "C", "C", "C", "C", "C", "C", "C", "C", "C", "C", "C", "C", "C", "C", "C", "C", "C", "C", "C", "C", "C", "C", "C", "C", "C", "C", "C", "C", "C", "C", "C", "C", "C", "C", "C", "C", "C", "C", "C", "C", "C", "C", "C", "C", "C", "C", "C", "C", "C", "C", "C", "C", "C", "C", "C", "C", "C", "C", "C", "C", "C", "C", "C", "C", "C", "Y", "Y", "Zn", "Zn", "Y", "Y", "Zn", "Zn", "Y", "Y", "Zn", "Zn", "Y", "Y"], "cartesian_positions_angstrom": [[2.528, 5.028, -12.588], [0.011, 2.514, -12.514], [2.526, 2.506, -10.712], [0.01, 5.026, -10.287], [1.687, 3.777, -8.852], [1.684, 1.242, -8.85], [3.367, 1.24, -8.852], [3.368, 3.779, -8.855], [1.363, 2.512, -8.033], [3.688, 2.511, -8.036], [3.686, 5.027, -8.029], [1.366, 5.027, -8.028], [0.004, 2.515, -7.221], [0.009, 5.028, -7.203], [2.528, 2.511, -7.032], [2.527, 5.036, -7.023], [5.035, 1.256, -6.289], [0.002, 3.769, -6.281], [2.517, 1.256, -6.177], [2.522, 3.768, -6.186], [1.242, 1.253, -5.336], [3.792, 3.772, -5.338], [3.792, 1.254, -5.339], [1.252, 3.77, -5.336], [3.791, 2.512, -4.45], [1.246, -0.006, -4.448], [3.79, 5.032, -4.447], [1.245, 2.512, -4.447], [2.518, 2.518, -3.561], [2.518, 0.0, -3.561], [0.0, 2.518, -3.561], [0.0, 0.0, -3.561], [2.518, 3.777, -2.67], [2.518, 1.259, -2.67], [0.0, 3.777, -2.67], [0.0, 1.259, -2.67], [3.777, 1.259, -1.78], [3.777, 3.777, -1.78], [1.259, 1.259, -1.78], [1.259, 3.777, -1.78], [3.777, 2.518, -0.89], [3.777, 5.036, -0.89], [1.259, 2.518, -0.89], [1.259, 5.036, -0.89], [0.0, 0.0, 0.0], [0.0, 2.518, 0.0], [2.518, 0.0, 0.0], [2.518, 2.518, 0.0], [0.0, 1.259, 0.89], [0.0, 3.777, 0.89], [2.518, 1.259, 0.89], [2.518, 3.777, 0.89], [1.259, 3.777, 1.78], [1.259, 1.259, 1.78], [3.777, 3.777, 1.78], [3.777, 1.259, 1.78], [1.259, 0.0, 2.67], [1.259, 2.518, 2.67], [3.777, 0.0, 2.67], [3.777, 2.518, 2.67], [2.518, 2.518, 3.561], [2.518, 0.0, 3.561], [5.036, 2.518, 3.561], [5.036, 0.0, 3.561], [5.038, 3.792, 4.45], [2.514, 3.79, 4.446], [5.037, 1.243, 4.451], [2.519, 1.245, 4.445], [1.264, 1.244, 5.334], [1.26, 3.792, 5.341], [3.774, 1.255, 5.337], [3.774, 3.792, 5.338], [1.263, 2.517, 6.176], [3.776, 2.526, 6.184], [3.778, 5.04, 6.281], [1.261, 5.036, 6.285], [2.519, 2.514, 7.031], [0.002, 2.519, 7.021], [5.036, -0.001, 7.2], [2.522, 0.002, 7.22], [0.003, 3.678, 8.028], [2.519, 3.68, 8.03], [2.522, 1.352, 8.037], [-0.003, 1.36, 8.029], [3.788, 3.361, 8.852], [1.25, 3.365, 8.855], [1.25, 1.683, 8.851], [3.787, 1.68, 8.858], [0.002, 5.036, 10.295], [2.519, 2.521, 10.713], [2.53, 0.006, 12.521], [0.004, 2.515, 12.592], [2.526, 2.518, 14.354], [0.01, 5.033, 14.163], [0.01, 2.518, 16.022], [2.528, 5.039, 16.029], [2.527, 2.518, 17.909], [0.009, 5.034, 17.754], [0.01, 2.518, 19.644], [2.528, 5.039, 19.636], [2.526, 2.517, 21.503], [0.009, 5.034, 21.31]]}, "structure_relaxed_in_r2scan": {"lattice_angstrom": [[5.035, 0.0, 0.0], [0.0, 5.035, 0.0], [2.534, -2.515, 35.741]], "species": ["Zn", "Zn", "Y", "Y", "C", "C", "C", "C", "C", "C", "C", "C", "C", "C", "C", "C", "C", "C", "C", "C", "C", "C", "C", "C", "C", "C", "C", "C", "C", "C", "C", "C", "C", "C", "C", "C", "C", "C", "C", "C", "C", "C", "C", "C", "C", "C", "C", "C", "C", "C", "C", "C", "C", "C", "C", "C", "C", "C", "C", "C", "C", "C", "C", "C", "C", "C", "C", "C", "C", "C", "C", "C", "C", "C", "C", "C", "C", "C", "C", "C", "C", "C", "C", "C", "C", "C", "C", "C", "Y", "Y", "Zn", "Zn", "Y", "Y", "Zn", "Zn", "Y", "Y", "Zn", "Zn", "Y", "Y"], "cartesian_positions_angstrom": [[2.515, 5.026, -12.658], [-0.005, 2.508, -12.621], [2.512, 2.51, -10.693], [-0.005, 5.029, -10.292], [1.66, 3.778, -8.866], [1.657, 1.247, -8.862], [3.363, 1.243, -8.864], [3.362, 3.779, -8.868], [1.334, 2.514, -8.035], [3.68, 2.514, -8.038], [3.672, 5.026, -8.023], [1.347, 5.027, -8.021], [-0.012, 2.516, -7.221], [-0.009, 5.034, -7.204], [2.507, 2.511, -7.047], [2.51, 5.028, -7.032], [5.031, 1.26, -6.288], [-0.004, 3.771, -6.288], [2.506, 1.254, -6.188], [2.515, 3.768, -6.187], [1.238, 1.258, -5.34], [3.787, 3.777, -5.338], [3.781, 1.259, -5.348], [1.241, 3.772, -5.341], [3.791, 2.514, -4.452], [1.246, -0.001, -4.451], [3.79, 5.04, -4.451], [1.244, 2.514, -4.45], [2.518, 2.518, -3.561], [2.518, 0.0, -3.561], [0.0, 2.518, -3.561], [0.0, 0.0, -3.561], [2.518, 3.777, -2.67], [2.518, 1.259, -2.67], [0.0, 3.777, -2.67], [0.0, 1.259, -2.67], [3.777, 1.259, -1.78], [3.777, 3.777, -1.78], [1.259, 1.259, -1.78], [1.259, 3.777, -1.78], [3.777, 2.518, -0.89], [3.777, 5.036, -0.89], [1.259, 2.518, -0.89], [1.259, 5.036, -0.89], [0.0, 0.0, 0.0], [0.0, 2.518, 0.0], [2.518, 0.0, 0.0], [2.518, 2.518, 0.0], [0.0, 1.259, 0.89], [0.0, 3.777, 0.89], [2.518, 1.259, 0.89], [2.518, 3.777, 0.89], [1.259, 3.777, 1.78], [1.259, 1.259, 1.78], [3.777, 3.777, 1.78], [3.777, 1.259, 1.78], [1.259, 0.0, 2.67], [1.259, 2.518, 2.67], [3.777, 0.0, 2.67], [3.777, 2.518, 2.67], [2.518, 2.518, 3.561], [2.518, 0.0, 3.561], [5.036, 2.518, 3.561], [5.036, 0.0, 3.561], [5.037, 3.79, 4.451], [2.516, 3.791, 4.453], [5.036, 1.245, 4.452], [2.516, 1.244, 4.448], [1.261, 1.248, 5.339], [1.259, 3.788, 5.345], [3.774, 1.253, 5.34], [3.775, 3.788, 5.341], [1.262, 2.516, 6.19], [3.771, 2.519, 6.193], [3.771, 5.039, 6.281], [1.26, 5.039, 6.286], [2.516, 2.513, 7.052], [-0.001, 2.514, 7.034], [5.032, 0.003, 7.202], [2.517, -0.001, 7.218], [0.005, 3.681, 8.022], [2.52, 3.69, 8.036], [2.525, 1.34, 8.041], [-0.002, 1.355, 8.027], [3.788, 3.363, 8.865], [1.256, 3.366, 8.867], [1.254, 1.66, 8.866], [3.787, 1.659, 8.872], [0.004, 5.029, 10.294], [2.521, 2.513, 10.695], [2.53, -0.005, 12.617], [0.007, 2.511, 12.654], [2.528, 2.512, 14.381], [0.011, 5.029, 14.209], [0.01, 2.511, 16.014], [2.53, 5.03, 16.023], [2.53, 2.512, 17.927], [0.013, 5.029, 17.802], [0.013, 2.511, 19.714], [2.53, 5.03, 19.705], [2.531, 2.512, 21.522], [0.013, 5.029, 21.351]]}}], "notes_on_the_results": {"notes": ["at hole barriers under 0.59 eV the Fermi level is inside r²SCAN's own valence band, whose holes may hold the barrier up", "the search could add or remove atoms at the chemical potentials given, as if from a reservoir, and the interface energy includes what that gained; had the two crystals been their only source, with pure elements left over, the same cells would give 2.22 J/m², or less if those elements reacted in turn"]}, "run_times": ["structure search with the learned potential PET-MAD (102 atoms): 605 s on 16 vCPUs (AMD EPYC).", "r²SCAN relaxation in our DFT code (102 atoms): 144 s on 16 vCPUs (AMD EPYC).", "r²SCAN single point in our DFT code (102 atoms): 104 s on 16 vCPUs (AMD EPYC)."]}